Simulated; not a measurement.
{"formula": "Y2Cr3O12", "space_group": "Fddd", "property": "dielectric response", "method": {"name": "r²SCAN perturbation theory, at 0 K", "program": "dft", "known_error": "In our tests against measurements, in r²SCAN, electronic permittivities under 5, in transition metals' compounds, were typically 10% off (4 crystals), and static ones under 20 were 4% off (85, mostly measured at room temperature)."}, "notes": ["The indices and the reflectance, at normal incidence, hold well below the gap and above the vibrations, and the polarisability is by Clausius and Mossotti's relation. A single permittivity is a mean over directions, and the single index and the reflectance follow from the mean electronic permittivity. The principal indices are listed lowest first, and the birefringence is their spread.", "Tensors have x along a and y in the plane of a and b, and a Born tensor is that of the atom at its site's listed position, with a row for each direction of the field. An element's sites are numbered in the structure's order.", "The listed frequencies are harmonic, at Γ and transverse, with each degenerate set given once. Stability away from Γ wasn't calculated.", "The remaining notes are on the crystal's structure and ground state.", "The gap in r²SCAN is typically 20 to 30% too narrow, by our tests."], "caution": "The crystal's structure or ground state is in some doubt; see the notes after the results.", "values": {"static_permittivity": 9.66, "electronic_permittivity": 3.74, "ionic_permittivity": 5.92, "refractive_index": 1.93, "principal_refractive_indices": [1.894, 1.902, 2.003], "birefringence": 0.109, "reflectance_below_the_gap": 0.101, "electronic_polarisability_Å3_per_formula_unit": 26.9, "static_permittivity_tensor": [[12.2, 0, 0], [0, 8.64, 0], [0, 0, 8.11]], "electronic_permittivity_tensor": [[4.01, 0, 0], [0, 3.62, 0], [0, 0, 3.59]], "born_charges_e": [{"site": "Y", "mean": 4.68, "tensor": [[5.35, -0.22, 0], [-0.48, 4.44, 0], [0, 0, 4.26]]}, {"site": "Cr1", "mean": 3.84, "tensor": [[3.03, 0, 0], [0, 4.14, 0], [0, 0, 4.36]]}, {"site": "Cr2", "mean": 3.15, "tensor": [[3.9, -0.13, 0], [-0.68, 2.85, 0], [0, 0, 2.7]]}, {"site": "O1", "mean": -1.84, "tensor": [[-1.34, 1.01, 1.0], [1.12, -2.09, -1.48], [1.12, -1.53, -2.1]]}, {"site": "O2", "mean": -1.21, "tensor": [[-1.91, 0.48, 0.52], [0.46, -0.85, -0.33], [0.66, -0.4, -0.87]]}, {"site": "O3", "mean": -1.82, "tensor": [[-2.14, 0.86, 0.81], [0.9, -1.74, -1.03], [0.7, -0.91, -1.6]]}], "infrared_active_frequencies_cm-1": [40, 44, 68, 91, 115, 116, 120, 137, 148, 167, 175, 199, 203, 227, 239, 240, 245, 246, 337, 345, 348, 361, 377, 384, 403, 456, 472, 473, 847, 849, 870, 897, 908, 947, 982, 988, 992], "permittivity_that_each_adds": [0.01, 0.03, 0.09, 0.0, 0.01, 0.14, 0.01, 0.01, 0.49, 0.63, 0.32, 0.25, 1.43, 0.15, 0.37, 0.48, 0.05, 0.41, 0.01, 0.01, 0.01, 0.0, 0.01, 0.01, 0.0, 0.0, 0.01, 0.02, 0.2, 0.1, 0.24, 0.08, 0.13, 0.07, 0.1, 0.01, 0.0], "other_optical_frequencies_cm-1": [73, 81, 86, 90, 99, 103, 109, 118, 126, 135, 145, 146, 150, 166, 167, 167, 169, 202, 205, 205, 211, 218, 221, 230, 240, 250, 272, 310, 313, 330, 341, 350, 354, 362, 367, 374, 378, 378, 397, 399, 402, 410, 418, 420, 453, 487, 488, 870, 870, 900, 900, 902, 911, 916, 968, 969, 971, 978, 984, 990, 992, 1024], "highest_polar_longitudinal_frequency_cm-1": 1041}, "structure": {"origin_choice": 2, "cell": {"a": 6.214, "b": 10.085, "c": 30.185}, "sites": [["Y", "16g", 0.125, 0.125, 0.2949], ["Cr", "8a", 0.125, 0.125, 0.125], ["Cr", "16g", 0.125, 0.125, 0.4607], ["O", "32h", 0.0246, 0.2808, 0.3434], ["O", "32h", 0.0349, 0.2867, 0.6807], ["O", "32h", 0.0451, 0.2837, 0.0092]], "relaxed_in": "r²SCAN", "starting_structure": "a calculated one from the Materials Project"}, "ground_state": {"method": "r²SCAN", "program": "dft", "energy_above_hull_meV_per_atom": 13, "magnetic_order": "none"}, "notes_on_the_results": {"notes": ["Of the 5.92 that the ions add to the mean permittivity, 1.43 comes from the vibration at 203 cm⁻¹ (kinetic energy 58% O and 35% Y), 0.63 from that at 167 cm⁻¹ (40% Y, 35% O and 24% Cr) and 0.49 from that at 148 cm⁻¹ (41% O, 37% Y and 22% Cr). The lowest vibration that adds 0.1 or more is at 116 cm⁻¹ (50% O and 41% Cr), and adds 0.14. The polar vibrations' mean frequency, weighted by what each adds and taken over inverse squares, is 194 cm⁻¹. That leaves out those under 68 cm⁻¹, which together add only 0.04.", "The lowest optical vibration's kinetic energy is 98% O, and the highest one's 71% O and 29% Cr.", "The structure's symmetry forbids piezoelectricity.", "The remaining notes are on the crystal's structure and ground state.", "The crystal lies 13 meV per atom above another structure of this formula, one built by analogy with a form of Y₂Mo₃O₁₂, in space group Pba2."]}, "run_times": {"this_property": ["r²SCAN DFPT Γ-point phonons, permittivity and Born charges with their ground state (34 atoms, 35 k-points, further k-points of its own for the field's response): 3.0 min on 16 vCPUs (Intel Xeon)."]}}